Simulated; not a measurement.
{"material": "LaGa₂ on O-terminated diamond(111)", "family": "contacts to diamond", "design": {"semiconductor": "diamond", "face": "(111)", "contact": "LaGa2", "termination": "O"}, "name": "LaGa₂ on O-terminated diamond(111)", "semiconductor": "diamond", "semiconductor_face": "(111)", "contact": "LaGa2", "contact_structure": "relaxed from COD 8101139", "contact_space_group": "P6/mmm", "spin": "none, so any magnetic order is left out", "terminating_element": "O", "segregated_element": null, "method": "Periodic cells of alternating semiconductor and contact, each with two interfaces and its own orientation of the contact, which takes the strain. The learned potential PET-MAD chose each cell's endings and arrangement. Our DFT code then relaxed all but the semiconductor's middle in r²SCAN (PAW, 480 eV). A barrier joins r²SCAN's Fermi level to the bulk's HSE06 band edges through the electrostatic potential in that middle, with spin–orbit coupling in the valence edge. It and the interface energy are means of the cell's two interfaces. The interface energy is against the bulk semiconductor and the strained contact, whose strain energy is the learned potential's, at the chemical potentials given, which are in the middle of any range that is left free, and against the pure element for any added atoms. That with no reservoir has each cell at the potentials that favour it least, of those that the two crystals allow. A relaxation has settled once its forces are under 0.12 eV/Å and the next step promises under 0.03 eV, or once they are under 0.35 eV/Å and two steps have gained under 0.03 eV.", "check_against_measurements": {"summary": "This method failed its comparison with measurements on such contacts. Against published hole barriers of 38 contacts on bare or terminated diamond, it was 0.62 eV off (root mean square), and 0.31 eV too high on average. The difference between two contacts or terminations was 0.66 eV off, which ties with the 0.67 eV of predicting none. Compounds and interface energies are unchecked. That comparison came before terminated faces were made to keep their order, and a rerun of most of those cases was no better. The calculated gap is 5.30 eV, against a measured 5.47 (as quoted by Baumann and Nemanich, Journal of Applied Physics 83, 2072, 1998). So these values are this method's, and aren't known to be a real contact's.", "properties": {}}, "notes": ["with one cell, the barrier is that of the arrangement found, and another search could give a different one", "the interface energy includes the added atoms' binding, against their own gas or crystal, so it can be negative", "every interface is clean and at 0 K; the search lets the outer 3 to 4 Å of each crystal mix, which for a reactive metal can take up most or all of the contact, as that may be only 11 Å thick", "the search is short and can miss the lowest arrangement, and the barriers have no image lowering or band bending", "the k-mesh is shifted to leave out the zone's centre, so states at a band's very edge aren't sampled; a negative barrier means that the Fermi level lies in the band, and its size is rough", "VASP supplied the band edges' small steps from the k-mesh to the true extrema, and the spin–orbit shift", "each face has one terminating atom for each of its outer atoms, and the search favoured arrangements that keep that layer on it under the contact"], "electron_barrier_eV": 4.29, "hole_barrier_eV": 1.0, "hse06_band_gap_eV": 5.3, "interface_energy_J_per_m2": -4.85, "interface_energy_with_no_reservoir_J_per_m2": -4.25, "values_are": "means over the cells", "cells_without_a_result": 0, "barrier_standard_error_eV": 0.52, "barrier_standard_error_is": "from the 0.52 eV by which such a contact's cells usually scatter", "chemical_potentials_against_the_elements_eV": {"C": 0.0, "La": -1.23, "Ga": -0.62}, "cells": [{"contact_face": "(0001)", "contact_strains_percent": [1.5, 1.5], "area_angstrom2": 32.9, "formula": "C132Ga12La8O12", "electron_barrier_eV": 4.29, "hole_barrier_eV": 1.0, "interface_energy_J_per_m2": -4.85, "k_mesh": [6, 4, 1], "largest_force_eV_per_angstrom": 0.297, "relaxation_settled": true, "thickest_mixed_layer_angstrom": 0.0, "contact_atoms": 20, "contact_atoms_over_3.6_angstrom_from_the_semiconductors": 16, "structure_from_the_learned_potential": {"lattice_angstrom": [[0.0, 4.361, 0.0], [-7.553, 0.0, 0.0], [3.79, -0.747, 40.899]], "species": ["Ga", "Ga", "Ga", "Ga", "La", "La", "O", "O", "O", "O", "O", "O", "C", "C", "C", "C", "C", "C", "C", "C", "C", "C", "C", "C", "C", "C", "C", "C", "C", "C", "C", "C", "C", "C", "C", "C", "C", "C", "C", "C", "C", "C", "C", "C", "C", "C", "C", "C", "C", "C", "C", "C", "C", "C", "C", "C", "C", "C", "C", "C", "C", "C", "C", "C", "C", "C", "C", "C", "C", "C", "C", "C", "C", "C", "C", "C", "C", "C", "C", "C", "C", "C", "C", "C", "C", "C", "C", "C", "C", "C", "C", "C", "C", "C", "C", "C", "C", "C", "C", "C", "C", "C", "C", "C", "C", "C", "C", "C", "C", "C", "C", "C", "C", "C", "C", "C", "C", "C", "C", "C", "C", "C", "C", "C", "C", "C", "C", "C", "C", "C", "C", "C", "C", "C", "C", "C", "C", "C", "C", "C", "C", "C", "C", "C", "O", "O", "O", "O", "O", "O", "La", "La", "Ga", "Ga", "Ga", "Ga", "La", "La", "Ga", "Ga", "Ga", "Ga", "La", "La"], "cartesian_positions_angstrom": [[-7.558, 2.915, -16.288], [-3.782, 0.735, -16.287], [-6.299, 0.736, -16.279], [-2.522, 2.916, -16.277], [-5.028, 2.906, -13.422], [-1.247, 0.723, -13.416], [-1.245, 2.23, -11.895], [-3.732, 2.156, -11.895], [-2.557, 4.342, -11.893], [-5.034, 0.051, -11.901], [-6.334, 2.164, -11.898], [-7.497, 4.335, -11.894], [-1.251, 2.195, -10.539], [-3.758, 2.175, -10.539], [-2.521, 4.357, -10.537], [-5.03, 0.016, -10.544], [-7.537, 4.357, -10.539], [-6.3, 2.177, -10.541], [-1.251, 0.731, -10.012], [-5.03, 2.91, -10.014], [-7.547, 2.91, -9.996], [-2.509, 2.909, -9.995], [-3.772, 0.727, -9.994], [-6.289, 0.729, -9.997], [-5.03, 2.91, -8.477], [-1.253, 0.729, -8.478], [-2.512, 2.908, -8.471], [-3.77, 0.727, -8.468], [0.003, 2.908, -8.47], [-6.292, 0.729, -8.472], [-5.032, 1.455, -7.955], [-7.55, 1.453, -7.953], [-3.77, 3.634, -7.951], [-1.256, 3.639, -7.952], [-6.29, 3.637, -7.954], [-2.51, 1.453, -7.952], [-6.29, 3.635, -6.416], [-7.553, 1.455, -6.416], [-2.515, 1.453, -6.414], [-3.776, 3.634, -6.415], [-1.255, 3.637, -6.415], [-5.032, 1.454, -6.416], [-5.032, 0.0, -5.9], [-7.55, 4.363, -5.903], [-6.292, 2.18, -5.903], [-2.517, -0.001, -5.902], [-3.773, 2.182, -5.902], [-1.257, 2.183, -5.905], [-5.035, -0.002, -4.36], [0.002, 4.365, -4.361], [-6.295, 2.181, -4.361], [-3.774, 2.181, -4.362], [-2.519, 0.002, -4.36], [-1.259, 2.18, -4.365], [-3.778, 0.729, -3.85], [-5.034, 2.904, -3.85], [-1.258, 0.727, -3.851], [-2.515, 2.908, -3.85], [-6.291, 0.727, -3.85], [-7.554, 2.91, -3.852], [-3.777, 0.727, -2.313], [-5.036, 2.907, -2.313], [-1.259, 0.727, -2.313], [-2.518, 2.907, -2.313], [-6.294, 0.727, -2.313], [-7.553, 2.907, -2.313], [-2.518, 1.454, -1.799], [-3.777, 3.634, -1.799], [0.0, 1.454, -1.799], [-1.259, 3.634, -1.799], [-5.036, 1.454, -1.799], [-6.294, 3.634, -1.799], [-2.518, 1.454, -0.257], [-3.777, 3.634, -0.257], [0.0, 1.454, -0.257], [-1.259, 3.634, -0.257], [-5.036, 1.454, -0.257], [-6.294, 3.634, -0.257], [-1.259, 2.18, 0.257], [-2.518, 4.361, 0.257], [-6.294, 2.18, 0.257], [0.0, 4.361, 0.257], [-3.777, 2.18, 0.257], [-5.036, 4.361, 0.257], [-1.259, 2.18, 1.799], [-2.518, 4.361, 1.799], [-6.294, 2.18, 1.799], [0.0, 4.361, 1.799], [-3.777, 2.18, 1.799], [-5.036, 4.361, 1.799], [0.0, 2.907, 2.313], [-1.259, 0.727, 2.313], [-5.036, 2.907, 2.313], [-6.294, 0.727, 2.313], [-2.518, 2.907, 2.313], [-3.777, 0.727, 2.313], [0.001, 2.907, 3.851], [-1.26, 0.725, 3.851], [-5.039, 2.907, 3.849], [-6.296, 0.729, 3.851], [-2.519, 2.908, 3.85], [-3.778, 0.727, 3.85], [-2.518, 1.454, 4.362], [-5.036, 1.454, 4.363], [-1.259, 3.632, 4.364], [-6.295, 3.637, 4.364], [-3.78, 3.634, 4.363], [-7.555, 1.453, 4.364], [-5.038, 1.454, 5.904], [-3.777, 3.635, 5.904], [-2.521, 1.453, 5.902], [-6.299, 3.636, 5.904], [-1.261, 3.632, 5.906], [-7.554, 1.454, 5.904], [-2.518, 0.001, 6.421], [-3.778, 2.181, 6.418], [-1.261, 2.178, 6.417], [-5.037, 4.36, 6.417], [-7.557, 0.001, 6.418], [-6.296, 2.182, 6.417], [-7.558, -0.001, 7.956], [-2.52, 0.0, 7.959], [-5.036, 4.364, 7.955], [-1.261, 2.183, 7.955], [-3.78, 2.181, 7.956], [-6.296, 2.181, 7.955], [-3.779, 0.728, 8.475], [-5.038, 2.911, 8.474], [-2.52, 2.906, 8.477], [-1.262, 0.73, 8.478], [-6.296, 0.726, 8.477], [-0.002, 2.906, 8.48], [-3.781, 0.727, 10.004], [-5.038, 2.91, 10.005], [-1.263, 0.729, 10.009], [-2.518, 2.909, 10.008], [-6.298, 0.727, 10.009], [-0.004, 2.905, 10.009], [-5.039, 1.464, 10.544], [-3.77, 3.629, 10.543], [-2.532, 1.449, 10.545], [-6.307, 3.629, 10.542], [-1.26, 3.644, 10.545], [-7.549, 1.449, 10.546], [-3.742, 3.615, 11.902], [-5.028, 1.489, 11.904], [-6.328, 3.611, 11.902], [-2.558, 1.433, 11.905], [-7.521, 1.436, 11.904], [-1.262, 3.673, 11.904], [-5.034, 4.357, 13.426], [-1.262, 2.179, 13.426], [-6.282, 2.166, 16.298], [-2.505, 4.346, 16.297], [-7.541, 4.345, 16.307], [-3.765, 2.165, 16.306], [-1.244, 2.174, 18.282], [-5.02, 4.354, 18.282], [-7.547, 4.351, 20.44], [-3.77, 2.17, 20.44], [-2.51, 4.352, 20.472], [-6.286, 2.171, 20.472], [-1.244, 2.177, 22.634], [-5.022, 4.357, 22.634]]}, "structure_relaxed_in_r2scan": {"lattice_angstrom": [[0.0, 4.361, 0.0], [-7.553, 0.0, 0.0], [3.774, -0.732, 41.121]], "species": ["Ga", "Ga", "Ga", "Ga", "La", "La", "O", "O", "O", "O", "O", "O", "C", "C", "C", "C", "C", "C", "C", "C", "C", "C", "C", "C", "C", "C", "C", "C", "C", "C", "C", "C", "C", "C", "C", "C", "C", "C", "C", "C", "C", "C", "C", "C", "C", "C", "C", "C", "C", "C", "C", "C", "C", "C", "C", "C", "C", "C", "C", "C", "C", "C", "C", "C", "C", "C", "C", "C", "C", "C", "C", "C", "C", "C", "C", "C", "C", "C", "C", "C", "C", "C", "C", "C", "C", "C", "C", "C", "C", "C", "C", "C", "C", "C", "C", "C", "C", "C", "C", "C", "C", "C", "C", "C", "C", "C", "C", "C", "C", "C", "C", "C", "C", "C", "C", "C", "C", "C", "C", "C", "C", "C", "C", "C", "C", "C", "C", "C", "C", "C", "C", "C", "C", "C", "C", "C", "C", "C", "C", "C", "C", "C", "C", "C", "O", "O", "O", "O", "O", "O", "La", "La", "Ga", "Ga", "Ga", "Ga", "La", "La", "Ga", "Ga", "Ga", "Ga", "La", "La"], "cartesian_positions_angstrom": [[-7.545, 2.907, -16.184], [-3.768, 0.726, -16.183], [-6.294, 0.726, -16.183], [-2.518, 2.907, -16.183], [-5.035, 2.909, -13.488], [-1.259, 0.726, -13.486], [-1.261, 2.224, -11.914], [-3.741, 2.165, -11.914], [-2.555, 4.344, -11.912], [-5.036, 0.045, -11.914], [-6.331, 2.164, -11.914], [-7.518, 4.344, -11.912], [-1.26, 2.194, -10.572], [-3.767, 2.179, -10.572], [-2.529, 4.359, -10.571], [-5.036, 0.016, -10.573], [-7.543, 4.357, -10.571], [-6.305, 2.177, -10.573], [-1.259, 0.727, -10.025], [-5.036, 2.909, -10.026], [-7.554, 2.907, -10.01], [-2.517, 2.909, -10.01], [-3.778, 0.73, -10.009], [-6.295, 0.728, -10.009], [-5.035, 2.909, -8.49], [-1.258, 0.727, -8.49], [-2.515, 2.906, -8.484], [-3.776, 0.726, -8.483], [-0.001, 2.906, -8.484], [-6.294, 0.727, -8.482], [-5.035, 1.455, -7.966], [-7.553, 1.453, -7.963], [-3.774, 3.633, -7.965], [-1.258, 3.635, -7.964], [-6.295, 3.632, -7.965], [-2.516, 1.452, -7.965], [-6.292, 3.632, -6.425], [-7.554, 1.452, -6.424], [-2.518, 1.452, -6.425], [-3.779, 3.632, -6.426], [-1.26, 3.635, -6.425], [-5.036, 1.454, -6.426], [-5.035, 0.0, -5.91], [-7.552, 4.359, -5.911], [-6.295, 2.178, -5.908], [-2.52, -0.001, -5.91], [-3.777, 2.18, -5.91], [-1.26, 2.181, -5.911], [-5.037, -0.001, -4.368], [-0.001, 4.362, -4.369], [-6.298, 2.181, -4.367], [-3.778, 2.182, -4.369], [-2.521, 0.001, -4.368], [-1.26, 2.18, -4.37], [-3.779, 0.729, -3.854], [-5.038, 2.906, -3.854], [-1.261, 0.727, -3.855], [-2.518, 2.908, -3.855], [-6.295, 0.727, -3.854], [-7.556, 2.909, -3.854], [-3.777, 0.727, -2.313], [-5.036, 2.907, -2.313], [-1.259, 0.727, -2.313], [-2.518, 2.907, -2.313], [-6.294, 0.727, -2.313], [-7.553, 2.907, -2.313], [-2.518, 1.454, -1.799], [-3.777, 3.634, -1.799], [0.0, 1.454, -1.799], [-1.259, 3.634, -1.799], [-5.036, 1.454, -1.799], [-6.294, 3.634, -1.799], [-2.518, 1.454, -0.257], [-3.777, 3.634, -0.257], [0.0, 1.454, -0.257], [-1.259, 3.634, -0.257], [-5.036, 1.454, -0.257], [-6.294, 3.634, -0.257], [-1.259, 2.18, 0.257], [-2.518, 4.361, 0.257], [-6.294, 2.18, 0.257], [0.0, 4.361, 0.257], [-3.777, 2.18, 0.257], [-5.036, 4.361, 0.257], [-1.259, 2.18, 1.799], [-2.518, 4.361, 1.799], [-6.294, 2.18, 1.799], [0.0, 4.361, 1.799], [-3.777, 2.18, 1.799], [-5.036, 4.361, 1.799], [0.0, 2.907, 2.313], [-1.259, 0.727, 2.313], [-5.036, 2.907, 2.313], [-6.294, 0.727, 2.313], [-2.518, 2.907, 2.313], [-3.777, 0.727, 2.313], [0.0, 2.91, 3.855], [-1.257, 0.724, 3.854], [-5.035, 2.902, 3.854], [-6.298, 0.726, 3.854], [-2.521, 2.907, 3.854], [-3.777, 0.73, 3.854], [-2.515, 1.453, 4.366], [-5.039, 1.45, 4.372], [-1.262, 3.631, 4.37], [-6.292, 3.633, 4.368], [-3.779, 3.637, 4.366], [-7.554, 1.456, 4.368], [-5.035, 1.454, 5.914], [-3.775, 3.634, 5.908], [-2.518, 1.455, 5.907], [-6.295, 3.635, 5.91], [-1.26, 3.635, 5.911], [-7.554, 1.454, 5.909], [-2.518, 0.002, 6.425], [-3.776, 2.181, 6.427], [-1.26, 2.18, 6.423], [-5.034, 4.36, 6.423], [-7.554, 0.001, 6.425], [-6.295, 2.181, 6.423], [-7.554, -0.003, 7.964], [-2.513, -0.001, 7.964], [-5.037, 4.365, 7.962], [-1.258, 2.185, 7.962], [-3.781, 2.176, 7.966], [-6.29, 2.18, 7.963], [-3.775, 0.721, 8.484], [-5.035, 2.913, 8.486], [-2.52, 2.904, 8.483], [-1.256, 0.732, 8.483], [-6.296, 0.726, 8.486], [0.003, 2.904, 8.485], [-3.776, 0.724, 10.014], [-5.035, 2.904, 10.016], [-1.259, 0.726, 10.012], [-2.518, 2.906, 10.012], [-6.294, 0.725, 10.016], [-0.0, 2.907, 10.014], [-5.034, 1.46, 10.571], [-3.766, 3.624, 10.57], [-2.528, 1.444, 10.569], [-6.303, 3.624, 10.57], [-1.26, 3.642, 10.569], [-7.544, 1.445, 10.568], [-3.743, 3.611, 11.912], [-5.035, 1.488, 11.913], [-6.327, 3.611, 11.912], [-2.552, 1.431, 11.911], [-7.519, 1.432, 11.91], [-1.259, 3.669, 11.911], [-5.035, 4.354, 13.482], [-1.259, 2.175, 13.48], [-6.296, 2.175, 16.194], [-2.52, 4.356, 16.193], [-7.547, 4.356, 16.205], [-3.771, 2.176, 16.203], [-1.256, 2.175, 18.313], [-5.032, 4.356, 18.313], [-7.547, 4.356, 20.439], [-3.77, 2.175, 20.439], [-2.519, 4.356, 20.682], [-6.296, 2.175, 20.681], [-1.258, 2.175, 22.82], [-5.035, 4.355, 22.82]]}}], "notes_on_the_results": {"notes": ["the search could add or remove atoms at the chemical potentials given, as if from a reservoir, and the interface energy includes what that gained; had the two crystals been their only source, with pure elements left over, the same cells would give −4.25 J/m², or less if those elements reacted in turn"]}, "run_times": ["structure search with the learned potential PET-MAD, 2 runs (153 to 164 atoms): 1,029 to 1,033 s each on 16 vCPUs (AMD EPYC).", "r²SCAN relaxation in our DFT code (164 atoms): 357 s on 16 vCPUs (AMD EPYC).", "r²SCAN single point in our DFT code (164 atoms): 379 s on 16 vCPUs (AMD EPYC)."]}